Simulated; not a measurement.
{"formula": "TaSi2", "space_group": "P6_222", "property": "electron–phonon coupling and superconductivity", "method": {"name": "Harmonic phonons and their coupling to the electrons by linear response in PBEsol, with spin–orbit coupling, and then the isotropic Eliashberg equations, with an assumed μ* of 0.13, the conventional value (arXiv:cond-mat/9604124), which we take at the phonons' root mean square energy", "program": "dft", "known_error": "In our tests on 11 heavy superconductors it gave 0.4 to 3.4 times the measured transition temperatures, and typically 0.8 times."}, "notes": ["The mesh of phonons stands for a supercell 13 Å wide. The electrons' smearing of 0.4 eV, with which the phonons were calculated, can hide a weak charge-density wave.", "Our own script gets the gap at 0 K, which is Δ and not 2Δ, from the isotropic transition by Mitrović's fit, the coherence length from that gap, and the penetration depth from λ and the plasma energy, as means over directions for a crystal without defects.", "It's in PBEsol since the DFT code's linear response in r²SCAN doesn't take spin–orbit coupling."], "caution": "Some of these results are doubtful; see the notes after them.", "values": {"electron_phonon_coupling_lambda": 0.4, "lambda_by_the_element_that_moves": {"Ta": 0.21, "Si": 0.19}, "three_lowest_branches_share_of_lambda_percent": 30, "most_strongly_coupled_share_of_the_zone_that_gives_half_of_lambda_percent": 40, "superconducting_temperature_K": 0.44, "superconducting_temperature_at_other_mu_star_K": {"0.10": 1.0, "0.16": 0.14}, "superconducting_temperature_anisotropic_K": 0.46, "superconducting_temperature_by_mcmillans_formula_K": 0.51, "superconducting_temperature_by_allen_and_dynes_formula_K": 0.52, "superconducting_gap_meV": 0.066, "london_penetration_depth_nm": 67, "coherence_length_nm": 980, "sommerfeld_coefficient_with_phonon_enhancement_mJ_per_K2_per_mol_of_formula_units": 3.5, "states_of_both_spins_at_fermi_level_per_eV_per_atom": 0.36, "plasma_energy_eV": 3.5, "root_mean_square_fermi_speed_1e6_m_per_s": 0.43, "coupling_weighted_logarithmic_mean_phonon_energy_meV": 24, "coupling_weighted_root_mean_square_phonon_energy_meV": 29, "lambda_times_mean_square_phonon_energy_meV2": 350, "phonon_energy_below_which_half_of_lambda_lies_meV": 20, "highest_phonon_energy_meV": 52}, "measured": ["Measured: Sommerfeld coefficient 1.07 mJ/(K²·mol of atoms) (low-temperature specific heat).", "Measured: plasma energy 3.45 eV (optical).", "Measured: plasma energy 2.6 eV (Drude fit to optical constants).", "Measured: superconducting temperature 0.353 K."], "structure": {"cell": {"a": 4.78, "c": 6.555}, "sites": [["Ta", "3c", 0.5, 0, 0], ["Si", "6i", 0.1583, 0.3166, 0]], "relaxed_in": "r²SCAN", "starting_structure": "a calculated one from the Materials Project"}, "ground_state": {"method": "r²SCAN", "program": "dft", "energy_above_hull_meV_per_atom": 0, "magnetic_order": "none"}, "notes_on_the_results": {"notes": ["The values aren't for the structure given, but for the one to which it relaxes again in PBEsol without spin–orbit coupling, where its volume is 0.8% smaller.", "The anisotropic transition temperature is from equations that let the gap vary over the Fermi surface, and follow the density of states away from the Fermi level. At a quarter of that temperature, the middle 90% of the states at the Fermi level have gaps of 0.056 to 0.077 meV, a spread of 30% of their mean. With a transition under 1 K, that spread is unsure, and isn't among the values.", "With an eighth of the points on the mesh for the Fermi surface, λ comes out 5% higher, and the transition 0.2 K higher. That is usually mostly the coarser mesh's own error, and no error bar. The full mesh's density of states is within 3% of the converged one. The phonons' own mesh wasn't refined. The phonons were calculated directly at only some of the wavevectors that would double the primitive cell, so an instability there could be missed. They are only interpolated at q = (0.5, 0, 0) and q = (0.5, 0, 0.5) in the reciprocal axes of the cell that is given."]}, "run_times": {"this_property": ["PBEsol single point, 2 runs (9 atoms): 2 s (100 k-points) and 8 s (968 k-points) on 4 vCPUs (AMD EPYC).", "PBEsol relaxation (9 atoms, 384 k-points, 5 steps): 17 s on 4 vCPUs (AMD EPYC).", "PBEsol+SOC DFPT electron–phonon coupling with its ground state, Boltzmann resistivity and Eliashberg equations (9 atoms, 486 k-points, 18-point q-mesh, 9,216-point fine k- and q-mesh): 2.7 h on 60 vCPUs (Intel Xeon).", "Together these used 165 vCPU-hours."]}}